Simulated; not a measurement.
{"formula": "AgBi(SeO4)2", "space_group": "I-4", "property": "infrared spectrum", "method": {"name": "r²SCAN, from the harmonic vibrations at Γ and the Born charges", "program": "dft", "known_error": "In our tests of r²SCAN on 200 measured infrared and Raman lines of 41 crystals, half of the frequencies were within 1.6% and nine in ten within 7%, soft ones worst, but no intensity was compared with a measurement."}, "notes": ["By symmetry, the optical modes are 6A, seen in Raman spectra alone; and 9B + 9E, seen in both Raman and infrared spectra.", "Only a few kinds of bond are examined in naming a mode's motion, so it may also stretch others.", "The lines are at their harmonic, transverse frequencies. Stability away from Γ wasn't calculated. Intensities are areas, averaged over directions and for a mole of the formula as it's written. A relative one has the largest as 100, and is null where symmetry forbids the line. Brackets give the direction of the field that is absorbed. Only the main shares of the kinetic energy are given.", "The values leave out spin–orbit coupling.", "The remaining notes are on the crystal's structure and ground state.", "r²SCAN puts Cu's and Ag's filled d levels too high, so such a compound's gap is typically 0.8 to 1.5 eV too narrow, and can close.", "With spin–orbit coupling a gap in r²SCAN is usually too narrow, so it needn't be nearer the real one than the gap without."], "caution": "Some of these results are doubtful; see the notes after them.", "structure": {"cell": {"a": 5.12, "c": 11.748}, "sites": [["Ag", "2a", 0, 0, 0], ["Bi", "2c", 0, 0.5, 0.25], ["Se", "2b", 0, 0, 0.5], ["Se", "2d", 0, 0.5, 0.75], ["O", "8g", 0.1276, 0.2372, 0.4216], ["O", "8g", 0.1349, 0.7391, 0.8247]], "relaxed_in": "r²SCAN", "starting_structure": "a calculated one, made by putting other elements into a structure from the Materials Project or the Crystallography Open Database and relaxing it with the learned potential PET-OMat"}, "values": {"infrared_active_lines": 18, "strongest_line_cm-1": 796, "its_intensity_km_per_mol": 2050, "total_intensity_km_per_mol": 8632, "highest_polar_longitudinal_frequency_cm-1": 880, "lines": [{"frequency_cm-1": 62, "symmetry": "B (∥ c)", "relative_intensity": 15, "raman_active": true, "kinetic_energy": "Bi 63%, Se 19%, O 16%"}, {"frequency_cm-1": 70, "symmetry": "E (⊥ c)", "relative_intensity": 11, "raman_active": true, "kinetic_energy": "Bi 51%, Ag 41%"}, {"frequency_cm-1": 98, "symmetry": "E (⊥ c)", "relative_intensity": 36, "raman_active": true, "kinetic_energy": "O 39%, Ag 32%, Se 17%"}, {"frequency_cm-1": 100, "symmetry": "B (∥ c)", "relative_intensity": 4, "raman_active": true, "kinetic_energy": "Ag 67%, Se 19%"}, {"frequency_cm-1": 152, "symmetry": "B (∥ c)", "relative_intensity": 0, "raman_active": true, "kinetic_energy": "Se 57%, O 31%", "motion": "shifts SeO₄ groups"}, {"frequency_cm-1": 153, "symmetry": "E (⊥ c)", "relative_intensity": 0, "raman_active": true, "kinetic_energy": "O 50%, Se 44%", "motion": "shifts SeO₄ groups"}, {"frequency_cm-1": 169, "symmetry": "E (⊥ c)", "relative_intensity": 8, "raman_active": true, "kinetic_energy": "O 90%", "motion": "turns SeO₄ groups"}, {"frequency_cm-1": 194, "symmetry": "A", "relative_intensity": null, "raman_active": true, "kinetic_energy": "O 100%", "motion": "turns SeO₄ groups"}, {"frequency_cm-1": 233, "symmetry": "A", "relative_intensity": null, "raman_active": true, "kinetic_energy": "O 100%", "motion": "turns SeO₄ groups"}, {"frequency_cm-1": 233, "symmetry": "E (⊥ c)", "relative_intensity": 4, "raman_active": true, "kinetic_energy": "O 85%", "motion": "turns SeO₄ groups"}, {"frequency_cm-1": 311, "symmetry": "B (∥ c)", "relative_intensity": 12, "raman_active": true, "kinetic_energy": "O 82%, Se 18%", "motion": "bends SeO₄ groups"}, {"frequency_cm-1": 337, "symmetry": "A", "relative_intensity": null, "raman_active": true, "kinetic_energy": "O 100%", "motion": "bends SeO₄ groups"}, {"frequency_cm-1": 358, "symmetry": "B (∥ c)", "relative_intensity": 1, "raman_active": true, "kinetic_energy": "O 100%", "motion": "bends SeO₄ groups"}, {"frequency_cm-1": 381, "symmetry": "E (⊥ c)", "relative_intensity": 44, "raman_active": true, "kinetic_energy": "O 72%, Se 28%", "motion": "bends SeO₄ groups"}, {"frequency_cm-1": 395, "symmetry": "A", "relative_intensity": null, "raman_active": true, "kinetic_energy": "O 100%", "motion": "bends SeO₄ groups"}, {"frequency_cm-1": 414, "symmetry": "E (⊥ c)", "relative_intensity": 0, "raman_active": true, "kinetic_energy": "O 83%, Se 16%", "motion": "bends SeO₄ groups"}, {"frequency_cm-1": 414, "symmetry": "B (∥ c)", "relative_intensity": 3, "raman_active": true, "kinetic_energy": "O 90%", "motion": "bends SeO₄ groups"}, {"frequency_cm-1": 436, "symmetry": "B (∥ c)", "relative_intensity": 8, "raman_active": true, "kinetic_energy": "O 91%", "motion": "bends SeO₄ groups"}, {"frequency_cm-1": 767, "symmetry": "B (∥ c)", "relative_intensity": 75, "raman_active": true, "kinetic_energy": "O 77%, Se 23%", "motion": "stretches Se–O antisymmetrically"}, {"frequency_cm-1": 772, "symmetry": "E (⊥ c)", "relative_intensity": 94, "raman_active": true, "kinetic_energy": "O 77%, Se 23%", "motion": "stretches Se–O antisymmetrically"}, {"frequency_cm-1": 796, "symmetry": "E (⊥ c)", "relative_intensity": 100, "raman_active": true, "kinetic_energy": "O 79%, Se 21%", "motion": "stretches Se–O antisymmetrically"}, {"frequency_cm-1": 796, "symmetry": "A", "relative_intensity": null, "raman_active": true, "kinetic_energy": "O 100%", "motion": "stretches Se–O symmetrically"}, {"frequency_cm-1": 797, "symmetry": "B (∥ c)", "relative_intensity": 5, "raman_active": true, "kinetic_energy": "O 80%, Se 20%", "motion": "stretches Se–O antisymmetrically"}, {"frequency_cm-1": 804, "symmetry": "A", "relative_intensity": null, "raman_active": true, "kinetic_energy": "O 100%", "motion": "stretches Se–O symmetrically"}]}, "ground_state": {"method": "r²SCAN", "program": "dft", "energy_above_hull_meV_per_atom": 0, "magnetic_order": "none"}, "notes_on_the_results": {"notes": ["The second strongest line, at 772 cm⁻¹, is 94% as strong as the strongest, so a small error could make them change places.", "The Born charges, as means over directions and each element's atoms, are 1.42 for Ag, 5.48 for Bi, 4.12 for Se and −1.89 for O. A line's dipole needn't follow from the mean Born charges, since their principal values run from 2.80 to 4.73 for Se and from −3.39 to −1.10 for O.", "The stiffness against its softest strain is too small, or too uncertain, to tell whether the structure is mechanically stable."]}, "run_times": {"this_property": ["r²SCAN DFPT Γ-point phonons, permittivity and Born charges with their ground state (12 atoms, 128 k-points, further k-points of its own for the field's response): 29 s on 16 vCPUs (AMD EPYC)."]}}